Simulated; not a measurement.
{"formula": "NaB(OH)4", "space_group": "P2_1/c", "property": "Bader charges", "method": {"name": "r²SCAN+rVV10, with Bader's analysis of the density", "program": "our DFT code", "known_error": "In our tests on over 100 crystals, our DFT code's and VASP's mean charges of an element differed by 0.01 e in the median, and by about 0.3 e at most, in perchlorates, where our DFT code's match a calculation with all the electrons."}, "notes": ["Sites are numbered by element in the order of the structure's list, and are given only where an element's atoms differ by 0.05 e or more.", "A Bader charge is not an oxidation state: in a salt it's usually smaller, and in an alloy it also counts how the atoms share the space.", "Our own script averages the atoms' charges, and gives any maximum of the density on a bond between two like atoms of a non-metal or metalloid to those atoms.", "The remaining notes are on the crystal's structure and ground state.", "The gap in r²SCAN+rVV10 is typically 20 to 30% too narrow, by our tests."], "structure": {"cell": {"a": 6.071, "b": 10.297, "c": 5.808, "beta": 112.44}, "sites": [["Na", "4e", 0.2438, 0.0205, 0.2521], ["H", "4e", -0.0255, 0.621, 0.9204], ["H", "4e", 0.1349, 0.6903, 0.4295], ["H", "4e", 0.3872, 0.0919, 0.8506], ["H", "4e", 0.489, 0.7521, 0.3599], ["B", "4e", 0.2763, 0.5918, 0.2244], ["O", "4e", 0.1422, 0.5983, 0.3858], ["O", "4e", 0.1421, 0.6458, 0.9747], ["O", "4e", 0.3323, 0.0457, 0.6909], ["O", "4e", 0.4917, 0.161, 0.1657]], "relaxed_in": "r²SCAN+rVV10", "starting_structure": "a measured one from the Crystallography Open Database"}, "values": {"mean_charges_e": {"Na": 0.89, "H": 0.61, "B": 2.43, "O": -1.44}, "charges_of_unlike_sites_e": {"O1": -1.48, "O2": -1.43, "O3": -1.44, "O4": -1.4}, "mean_basin_volumes_Å3": {"Na": 8.3, "H": 2.1, "B": 1.2, "O": 16.3}}, "ground_state": {"method": "r²SCAN+rVV10", "program": "our DFT code", "energy_above_hull_meV_per_atom": 0, "magnetic_order": "none"}, "notes_on_the_results": {"notes": ["The remaining notes are on the crystal's structure and ground state.", "Its volume ends 6% smaller than in the measured structure from which it began. The calculation leaves out thermal and zero-point expansion."]}, "run_times": {"this_property": ["Our DFT code, r²SCAN+rVV10 single point with Bader charges (40 atoms, 126 k-points): 17 s on 16 vCPUs (AMD EPYC)."]}}